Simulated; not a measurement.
{"film": "amorphous Ga–Zn oxide (Ga:Zn = 5:1)", "defect": "one added H", "method": "Plane-wave PAW DFT in VASP 6.6.1, with the potentials In_d, Ga_d_GW, Zn, O and H, at 450 eV, in a periodic amorphous cell of about 72 metal atoms, made self-consistent at the one k-point (¼, ¼, ¼). Each run begins with a rough one in PBEsol, which in a charged cell gives a BRMIX warning, as it starts from neutral atoms. Every run is a single point at a structure that r²SCAN relaxed in our DFT code, in a cell that a learned potential had quenched. A defect's structure is a minimum from a search about one site. It needn't be the lowest there, nor its charge the stable one. The cell has one defect for about 100 O, and a uniform background cancels any charge. Its O are matched to the perfect film's by the least movement, which also names any vacant site, and a distance from the defect is from the nearest of that site and its H. r²SCAN and LAK are meta-GGAs, and HSE06 is a screened hybrid. A shift is a core electron's binding energy, as XPS sees it, less its element's mean in the perfect cell. An initial-state shift has no hole, and is that of the depth of r²SCAN's 1s level, for the metals too. A shift with the hole comes from the cost in total energy of taking an electron from one atom's O 1s, In 3d, Ga 2p or Zn 2p shell and out of the cell, while the valence electrons relax, without spin, and the atoms and the other core electrons are held. That cost less the 1s level's depth is set against its mean over eight O, or two atoms of that metal, drawn at random from the perfect cell, and the difference is added to the initial-state shift. A defect's cell is aligned with the perfect one on the levels of the half of the atoms that lie furthest from the defect. The atoms described are any hydroxyl's O, the nearest metal to any H on metal and, where electrons are trapped, the nearby metal or pair of metals whose spheres gain most s electrons in r²SCAN. Beside an H, those must also match the metals that hold the electrons in our DFT code. If that leaves no O or no metal, the most changed one is added, which is that within 4 Å whose 1s level the defect moves most, up or down. In, Ga and Zn count as bonded to O within 2.65, 2.35 and 2.5 Å, and to H within 2.45, 2.2 and 2.25, and H to O within 1.3.", "film's_making": "The film is modelled by 8 cubic, periodic and stoichiometric cells of 174 atoms, with no surface and no hydrogen of their own. A learned potential cooled each from a melt, at 10 K/ps from 1,900 to 700 K, at no pressure. r²SCAN relaxed the cells to zero pressure, though a cube keeps a shear stress of about 1 GPa, and aged them: it put a vacancy (neutral, and +2) or a proton at each O, or a hydride beside each metal atom, relaxed, undid that and relaxed again, and kept any form that was over 0.04 eV lower with no O–O or metal–metal bond. A wider search can still find lower ones. A sputtered or ALD film isn't made so, and its structure may differ.", "known_errors": "An initial-state shift can have the wrong sign beside a defect: in our first 450 or so defects, r²SCAN's hole added 0.4 to 1.0 eV at a hydroxyl, and took 0.3 to 1.0 eV from a metal with trapped electrons, 0.2 ± 0.1 from a hydride's metal and 0.1 ± 0.2 from an O beside a vacancy. Beside a charged defect that was alone, with no free carriers, the shifts would be roughly 0.2 eV higher for each positive charge and lower for each negative one, which can be 100% of them, and that isn't added. The few drawn atoms leave the zero of the shifts with a hole unsure by about 0.04 eV, or 8% of a shift of 0.5 eV. In five defects' cells, a cutoff of 600 eV or four k-points moved r²SCAN's shifts by at most 0.01 eV, or 2% of their mean size. Between gases, such shifts were within about 5% of those of PySCF with all electrons, though each metal had only two or three gases. No larger cell was tried, and no second code has repeated a film.", "lab_check": "Against hydroxyls' measured O 1s shifts in eight crystalline hydroxides and oxyhydroxides, r²SCAN's were 14% (0.16 eV) off on average, mostly too small, which passes our bar of 25%. LAK's and HSE06's were 12% off. In amorphous InGaZnO₄, ZnGa₂O₄ and ZnAl₂O₄, seven separations of O 1s from a metal's line, less the same in that metal's own oxide, were 92% (0.23 eV) off in r²SCAN, which misses that bar, though the sources themselves scatter by 0.1 to 0.3 eV. The shifts of metal–metal bonds in GaSe and InSe had the right sign and were 33% too small, but are too few for a test. No shift at a vacancy or a hydride was checked.", "series": "XPS shifts: added H atoms in amorphous Ga–Zn oxide (Ga:Zn = 5:1)", "cell": {"name": "cell 4, site 165", "atoms_with_no_defect": "Ga60 Zn12 O102", "side_Å": 12.78, "film's_density_g/cm³": 5.2}, "charge": "+1", "hydrogen_is": "a hydroxyl", "atoms_within_4_Å_of_the_defect_or_described_below,_by_their_numbers_in_this_cell,_xyz_in_Å": "H 174: 0.00 0.00 0.00; O 134: 0.41 0.80 -0.36; O 121: -0.17 -1.63 1.23; Ga 41: -0.39 1.01 -2.08; Ga 19: 2.11 0.92 0.52; O 88: -1.97 0.27 -1.32; O 161: 1.22 0.40 2.23; Ga 33: -0.54 -0.16 2.60; O 75: -2.04 0.55 1.71; O 104: 2.58 -0.93 0.11; Ga 52: 1.61 -2.11 1.17; Ga 32: -2.95 0.86 0.13; O 138: 0.35 -0.37 -3.07; Ga 26: -0.77 -3.05 0.13; O 112: -1.20 -2.47 -1.61; O 82: 1.90 2.84 0.90; Ga 6: -2.63 -1.35 -2.08; O 125: 0.58 2.56 -2.51; O 147: 1.03 -3.59 0.06; Ga 49: 0.45 -2.30 -3.06; O 91: 3.50 1.55 -0.72", "atoms": [{"line": "O 1s of atom 134", "is": "a hydroxyl's O", "neighbours_(and_how_many_O_each_metal_has)": "Ga at 1.91 Å (5 O), Ga at 1.91 Å (6 O); H at 0.971 Å", "from_the_defect_Å": 0.97, "in_the_perfect_film": "Ga at 1.75 Å (4 O), Ga at 1.79 Å (5 O)", "moved_from_there_Å": 0.39, "initial-state_shift_in_r²SCAN_eV": 0.27, "of_which_the_change_from_the_perfect_film_eV": 1.77, "shift_with_the_hole_eV": {"r²SCAN": 1.04, "LAK": 1.18, "HSE06": 1.05}}, {"line": "Ga 2p of atom 19", "is": "the most changed metal within 4 Å", "neighbours": "O at 1.91, 1.95, 1.97, 1.97, 1.99 and 2.32 Å; nearest metal Ga at 2.80 Å", "from_the_defect_Å": 2.36, "in_the_perfect_film": "O at 1.79, 1.96, 1.97, 1.98 and 2.08 Å; nearest metal Ga at 2.81 Å", "moved_from_there_Å": 0.11, "initial-state_shift_in_r²SCAN_eV": 0.07, "of_which_the_change_from_the_perfect_film_eV": 0.45, "shift_with_the_hole_eV": {"r²SCAN": 0.05, "LAK": 0.12, "HSE06": 0.06}}], "other_atoms_within_4_Å": {"columns": "the atom (and its neighbours), its distance from the defect in Å, its initial-state shift in r²SCAN, and the change in that from the perfect film, in eV", "rows": ["O 121 (Ga3) 2.05 0.25 0.18", "Ga 41 (5 O, was 4 O) 2.35 -0.13 0.34", "O 88 (Ga3) 2.39 0.16 -0.11", "O 161 (Ga3) 2.58 -0.14 0.13", "Ga 33 (5 O) 2.66 0.17 0.14", "O 75 (Ga3) 2.72 -0.11 0.01", "O 104 (Ga3) 2.74 0.35 0.07", "Ga 52 (4 O) 2.90 0.24 0.10", "Ga 32 (4 O) 3.07 -0.03 -0.04", "O 138 (Ga2Zn) 3.11 -0.41 -0.16", "Ga 26 (4 O) 3.15 0.68 0.03", "O 112 (Ga4) 3.18 0.88 -0.03", "O 82 (Ga3) 3.53 -0.15 0.05", "Ga 6 (5 O, was 4 O) 3.61 0.21 -0.04", "O 125 (Ga3) 3.63 -0.13 -0.25", "O 147 (Ga3) 3.74 0.53 0.07", "Ga 49 (5 O) 3.85 -0.04 -0.04", "O 91 (Ga3) 3.89 0.04 0.07"]}, "initial-state_shifts_in_r²SCAN_of_the_cell's_101_O_other_than_a_hydroxyl's": {"mean_change_from_the_perfect_film_of_the_11_within_4_Å_eV": 0.0, "greatest_eV": {"here": 0.92, "at_the_same_sites_in_the_perfect_film": 0.96}, "number_over_+0.8_eV": {"here": 2, "at_the_same_sites_in_the_perfect_film": 2}}, "rough_addition_to_the_shifts_beside_the_defect_if_it_were_alone,_with_no_background_or_free_carriers,_as_a_point_charge_in_the_film's_calculated_static_permittivity_eV": 0.24, "mean_seconds_for_one_hole_on_16_vCPUs,_with_the_last_two_starting_from_r²SCAN's_orbitals": {"the start in PBEsol": 230, "r²SCAN": 324, "LAK": 292, "HSE06": 2614}, "run_times": ["r²SCAN ground state, with core levels and field gradients, in VASP, 2 runs (174 to 175 atoms): 527 to 585 s each on 16 vCPUs (Intel Xeon).", "single points with a core hole in r²SCAN, then LAK, then HSE06, in VASP, 2 runs (175 atoms): 2,754 to 4,171 s each on 16 vCPUs (AMD EPYC, Intel Xeon).", "LAK ground state, with core levels and field gradients, in VASP (175 atoms): 548 s on 16 vCPUs (Intel Xeon).", "HSE06 ground state, with core levels and field gradients, in VASP (175 atoms): 3,395 s on 16 vCPUs (AMD EPYC)."]}